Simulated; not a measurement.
{"formula": "WMo2Te2Se4", "space_group": "P3m1", "property": "point defect", "of": {"defect": "Te vacancy", "site": ["Te", "1a", 0, 0, 0.5813]}, "method": {"name": "DD-RSH-CAM supercell at one k-point, with the atoms held where r²SCAN+rVV10 left them after a search in PBEsol, and corrected for its size", "program": "VASP 6.6.1, with our DFT code for the band gap and the permittivities, and pydefect 0.10.1 for the correction", "known_error": "Seven anion vacancies' levels were 0.2 eV from measured ones on average."}, "notes": ["The remaining notes are on the crystal's structure and ground state.", "Without spin–orbit coupling, a narrow gap in r²SCAN+rVV10 of a compound of Sb, Te, Hg or Tl can be too wide as well as too narrow."], "caution": "Some of these results are doubtful; see the notes after them.", "values": {"host_band_gap_eV": 0.83, "stable_charges": [0], "further_charges_may_be_stable": true, "transition_levels": []}, "structure": {"cell": {"a": 3.375, "c": 20.897}, "sites": [["W", "1a", 0, 0, 0], ["Mo", "1b", "1/3", "2/3", 0.3109], ["Mo", "1b", "1/3", "2/3", 0.6703], ["Te", "1a", 0, 0, 0.5813], ["Te", "1a", 0, 0, 0.7593], ["Se", "1a", 0, 0, 0.2327], ["Se", "1a", 0, 0, 0.3891], ["Se", "1b", "1/3", "2/3", 0.0784], ["Se", "1b", "1/3", "2/3", 0.9215]], "relaxed_in": "r²SCAN+rVV10", "starting_structure": "a calculated one from the Alexandria database"}, "ground_state": {"method": "r²SCAN+rVV10", "program": "our DFT code", "energy_above_hull_meV_per_atom": 39, "magnetic_order": "none"}, "notes_on_the_results": {"notes": ["Charges from +2 to 0 were calculated, in a supercell of 81 atoms whose images lie 10.1 Å apart. There, at one mean-value k-point, away from Γ, VASP relaxed six defect structures with PBEsol, and then, with r²SCAN+rVV10, the best at each charge that the defect held. A relaxation stops, often at its first step in the second functional, once it is predicted to gain under 4 meV more in the first or 8 meV in the second, and that gain is counted. One that runs out of steps may have up to 50 meV left. The size correction (after Kumagai and Oba) uses a static permittivity taken as 6.2 to 17.3 by axis. In our DFT code's perturbation theory with r²SCAN a polar vibration is too near zero in frequency to fix the permittivity, and that vibration is taken as real and very soft. Of two sites it is on the one that is lowest at a charge of +2, by 0.07 eV in PBEsol. Its other charges were started only there, and on another site its levels may differ.", "VASP then ran DD-RSH-CAM on two of the defect's structures and on the perfect cell, with the atoms held. Those are the states that were stable in r²SCAN or might become so, and the hybrid hasn't tested any other charge. The valence-band top is the perfect cell's highest level, moved by r²SCAN's step from its k-point to the true top, and the gap of 0.8 eV is DD-RSH-CAM's by our DFT code. These values leave out spin–orbit coupling, which narrows the ground state's gap by 0.05 eV. DD-RSH-CAM's share of exact exchange falls from 100% at short range to 8% at long range, which is the inverse of the crystal's electronic permittivity, and is half way between at 0.4 Å. Where a band edge is made of d levels whose shell isn't full, DD-RSH-CAM's gap can be far too wide: by 1 to 3 eV in the monoxides from MnO to NiO (Liu et al., 2020, J. Phys.: Condens. Matter 32, 015502). In our tests it is 0.7 eV too wide in TiO₂, whose shell is empty, and in LiCoO₂, whose cobalt has no moment, it is 6.5 eV where HSE06 gives 4.2.", "The defect is neutral at every Fermi level, with no level found in the gap. No positive state was found to be stable in the gap. No negative state was found to be stable in the gap.", "Counting from the valence-band top, the study from r²SCAN+rVV10's energies, in HSE06's gap of 0.9 eV, has no level in the gap.", "At a charge of 0, its 3 nearest Mo (at first 2.69 Å away) move about 0.05 Å inwards.", "In DD-RSH-CAM some of the charge is in a band at a charge of +1, so that state is left out.", "No run was made at a negative charge, since the search stops where PBEsol shows no level of the defect's own for more electrons, so such a state isn't ruled out."]}, "run_times": {"this_property": ["Our DFT code, r²SCAN DFPT permittivity and Born charges with their ground state (9 atoms, 242 k-points, 1,296-point k-mesh for the field's response in a reduced basis): 10 min on 16 vCPUs (Intel Xeon).", "Our DFT code, RPA@r²SCAN dielectric matrix at one q-point with its ground state (9 atoms, 9 k-points, 860 empty bands, 150 eV screening cutoff): 39 s on 16 vCPUs (Intel Xeon).", "Our DFT code, DD-RSH-CAM single point, 2 runs (9 atoms, 144 k-points): 2.7 to 3.3 min each on 16 vCPUs (Intel Xeon).", "Our DFT code, DD-RSH-CAM's screened stand-in single point with band energies (9 atoms, 144 k-points, bands at 4 k-points): 4.0 min on 16 vCPUs (Intel Xeon).", "Our DFT code, r²SCAN single point, 2 runs (9 atoms): 12 s (98 k-points) and 15 s (242 k-points) on 4 vCPUs (AMD EPYC).", "Our DFT code, r²SCAN single point with band energies, 3 runs (9 atoms, 144 k-points): from 14 s (bands at 25 k-points) to 32 s (bands at 102 k-points) on 4 vCPUs, summing to 68 s.", "Our DFT code, HSE06 single point with band energies (9 atoms, 144 k-points, bands at 4 k-points): 3.8 min on 16 vCPUs (Intel Xeon).", "Our DFT code, HSE06 single point (9 atoms, 144 k-points): 1.9 min on 16 vCPUs (Intel Xeon).", "Our DFT code, r²SCAN DFPT Γ-point phonons, permittivity and Born charges with their ground state (9 atoms, 242 k-points, 1,296-point k-mesh for the field's response in a reduced basis): 17 min on 16 vCPUs (Intel Xeon).", "pydefect, finite-size charge corrections, 6 runs: 2 to 4 s each on 4 vCPUs (AMD EPYC), summing to 18 s.", "Its runs, timed or not, include those on the perfect crystal, and the semilocal search for the defect's structures."]}}